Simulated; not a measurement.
{"formula": "MgGeN2", "space_group": "Pna2_1", "property": "refractive index and optical absorption", "method": {"name": "r²SCAN by independent particles, moved to HSE06's gap, without excitons, local fields, phonons or spin–orbit coupling", "program": "dft", "known_error": "In our tests on 54 crystals with direct gaps over 1.2 eV, it missed the refractive index measured below the gap by 3% on average, while Abbe numbers were about a quarter too high, and absorption near the edge was often only half the measured."}, "notes": ["The remaining notes are on the crystal's structure and ground state.", "The gap in r²SCAN is typically 20 to 30% too narrow, by our tests."], "values": {"refractive_index_at_long_wavelengths": 2.09, "electronic_permittivity": 4.38, "refractive_index_at_589_nm": 2.14, "refractive_index_at_589_nm_by_polarisation": {"along a": 2.15, "along b": 2.13, "along c": 2.15}, "birefringence_at_long_wavelengths": 0.022, "birefringence_at_589_nm": 0.026, "abbe_number": 31, "onset_of_direct_absorption_at_1_per_μm_eV": 4.21, "onset_above_band_gap_eV": 0.07, "onset_of_direct_absorption_at_10_per_μm_eV": 4.99, "direct_absorption_at_589_nm_per_μm": 0, "efficiency_of_an_ideal_solar_cell_0.5_μm_thick_by_direct_absorption_percent": 0.0}, "structure": {"cell": {"a": 5.498, "b": 6.606, "c": 5.171}, "sites": [["Mg", "4a", 0.0849, 0.1234, 0], ["Ge", "4a", 0.0736, 0.6258, 0.0078], ["N", "4a", 0.0598, 0.6066, 0.3673], ["N", "4a", 0.1006, 0.1439, 0.406]], "relaxed_in": "r²SCAN", "starting_structure": "a calculated one from the Materials Project"}, "ground_state": {"method": "r²SCAN", "program": "dft", "energy_above_hull_meV_per_atom": 0, "magnetic_order": "none"}, "notes_on_the_results": {"notes": ["Every transition is moved up by 0.79 eV, which makes the least direct gap 4.14 eV, as in HSE06. That is also its band gap.", "The transition across r²SCAN's least direct gap, at Γ, is allowed: its Kane energy 2|p|²/m is 3.9 eV, as a mean over polarisations (0.00 along a, 0.00 along b and 12 along c). Another strong transition lies only 0.09 eV higher, and isn't counted.", "Some polarisation reaches 1 per μm at 4.15 eV, and at 4.38 eV all of them do, a spread of 0.23 eV. By axis, it is first reached at 4.24 eV along a, 4.38 eV along b and 4.15 eV along c.", "Up to 11 eV, the mean ε₂, smoothed, has peaks of 6.0 at 7.9 eV and 6.2 at 9.2 eV.", "The onsets share the error of HSE06's gap. In our tests on crystals other than halides to which it gave 4 to 6 eV, HSE06 missed 14 measured band gaps by 0.4 eV on average, nearly always too narrow, and 28 edges of absorption by as much, either way.", "The remaining notes are on the crystal's structure and ground state.", "An estimate puts this formula's other structure higher. It rests on a stored DFT result in the DFT code's r²SCAN+rVV10, shifted by a fit to the scale of the DFT code's r²SCAN. Only the shift depends on a structure that a learned potential relaxed."]}, "run_times": {"this_property": ["HSE06 single point with band energies (16 atoms, 36 k-points, bands at 1 k-point): 42 s on 16 vCPUs (AMD EPYC).", "r²SCAN single point with independent-particle optics, 2 runs (16 atoms, 96 k-points): 17 s (1 k-point for the optics, 25 empty bands) and 6.5 min (44 empty bands) on 4 vCPUs (AMD EPYC).", "Together these used 38 vCPU-minutes."]}}